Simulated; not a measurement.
{"material": "amorphous SiO₂/largely crystalline HfO₂ with an oxide layer of Mg, at 10.9×10¹⁴ cations/cm²", "family": "thinner and thicker dipole layers between amorphous silica and largely crystalline hafnia", "design": {"dopant": "Mg", "codopant": null, "share": 50, "cations": 12}, "added_cations_1e14_per_cm2": {"Mg": 10.88}, "method": "Learned potentials made this structure. NEP89 quenched the two films, and PET-MAD relaxed them, and then, with every mass set to 25 u, melted the middle of the stack at 5000 K, held it at 3200 K for 4.5 ps, cooled it to 1400 K in 9 ps and then to 100 K, and relaxed it. r²SCAN at 500 eV (PAW, Γ point, dipole correction) then relaxed it for up to 12 steps, towards 0.12 eV/Å. Atoms tagged 0 stayed where the potentials put them, and those tagged 2 moved as one body. The undoped stacks' and crystalline oxides' values were calculated beforehand in the DFT code, with the same PAW files. A threshold shift is the vacuum step of a blank, which is the same stack with a layer of HfO₂, less this stack's. The blank's layer has as many cations as this one. What HSE06 adds to the blank is taken from a blank with eight. No cell was tested for whether bonds still join the silica to the hafnia.", "check_against_measurements": "At this dose the method failed its check. With La, Al and Y, mean shifts from the blank were 0.37 V off, where predicting no shift gives 0.29, though the three came out in the measured order. From the stack with no layer, which wasn't the check's zero, they were 0.20 V off. The measured values were interpolated or scaled from other doses, and the other elements and quantities are unchecked at this one. Measured with Mg alone, in other stacks: −0.2 V (Ritzenthaler et al., ICICDT 2015) and −0.5 V (Sato et al., VLSI Symposium 2008), both at unknown doses.", "limits": "There is no silicon channel, gate metal or fixed charge, and the layer was put at the interface by hand. The potentials have no explicit long-range electrostatics. PET-MAD's energies favour large dipoles more than r²SCAN's do, so it probably exaggerates differences between layers. The slab's free faces can set its gap. The melt's height is fixed by an assumed volume for each oxide, which the added thickness mostly repeats.", "note": "This is one small glass. Its step scatters from glass to glass by 0.6 to 1.2 V, depending on the layer, so only the mean of many is a prediction. A state's shares are as the DFT code divides it among the atoms, and another division would give other shares.", "zero_of_the_shifts": "The blank only adds HfO₂ to HfO₂, which should shift nothing, yet its vacuum step lies 0.41 ± 0.05 V from that of the stack with no layer, for an unknown cause. So the zero of these shifts is unsure by about that much, and those from the blank were mostly more negative than the measured ones.", "threshold_shift_of_all_cells_V": {"mean": -0.498, "standard_error": 0.091, "cells": 128, "mean_from_the_stack_with_no_layer": -0.088}, "r2SCAN": {"vacuum_step_hafnia_less_silica_eV": -3.211, "slab_gap_eV": 2.769, "highest_filled_state_shares": {"O": 0.94, "Si": 0.04, "Hf": 0.0, "Mg": 0.02}, "lowest_empty_state_shares": {"O": 0.4, "Si": 0.0, "Hf": 0.59, "Mg": 0.01}, "threshold_shift_V": 1.925, "largest_force_left_eV_per_angstrom": 0.074, "dopants": {"Mg": {"effective_coordination_number": 4.18, "oxygen_bond_angstrom": 2.034, "share_of_its_oxygens_on_Si": 0.57, "share_of_its_oxygens_on_Hf": 0.6}}, "Si_O_Si_bridges": 37, "oxygens_on_one_Si": 22, "O_O_bonds": 0}, "structure_from_the_learned_potentials": {"cell_angstrom": [10.5, 10.5, 29.0], "elements": "O O Si Si Si Si O Si O O O Si O O O O O O O O Si Si Si Si O O O O O O O Si O O O O O O Si O Si O O O Si Si Si Si O O Si Si Si O O O Si O O O O O O Si Si Si O O O O O O Hf O O O Hf O Hf O O Hf Hf O Hf O O O O Hf O Hf Hf O O O O O O O O O O O O O O O O Hf O O Hf Hf O Hf O O O O Hf Hf Hf O Hf Hf Hf Hf O O O O O O Hf O O O O Hf Hf O O Hf O Mg O O O O Mg Mg Mg Mg O Mg Mg Mg Mg O Mg Mg O Mg O O O O", "tags": "010000111110011101010010010000100010011011011011111011111011000100110000112111222221222122211122112221212111111212222112121212211211222112112121111111111111111111111111", "positions_angstrom": [[1.488, 1.186, 7.083], [3.68, 1.525, 9.928], [5.208, 3.607, 6.428], [2.001, 6.512, 8.648], [0.108, 1.765, 7.778], [2.524, 10.424, 6.858], [9.623, 1.84, 11.646], [10.31, 0.58, 14.652], [2.953, 5.546, 12.426], [5.4, 9.053, 12.949], [1.036, 10.005, 14.999], [10.142, 4.735, 8.078], [2.964, 9.984, 8.376], [10.276, 7.56, 12.51], [4.478, 9.577, 10.447], [0.203, 2.006, 14.068], [0.076, 7.246, 5.284], [3.313, 8.555, 16.269], [6.92, 10.474, 6.296], [3.846, 0.635, 12.425], [5.449, 0.636, 6.63], [6.545, 5.991, 6.569], [3.059, 1.62, 11.418], [3.738, 6.014, 6.292], [5.057, 3.62, 8.044], [6.845, 4.1, 10.094], [7.717, 6.801, 5.813], [5.443, 2.107, 5.951], [2.614, 6.814, 5.46], [1.752, 9.341, 5.926], [5.368, 4.493, 12.82], [5.653, 4.68, 9.107], [9.348, 0.839, 7.269], [1.266, 7.563, 7.652], [8.123, 8.877, 11.258], [9.539, 5.99, 7.257], [3.376, 6.123, 7.877], [2.982, 8.586, 12.649], [8.247, 4.776, 10.634], [9.103, 8.836, 6.399], [4.167, 9.563, 12.064], [0.372, 1.931, 9.334], [10.342, 3.314, 7.298], [4.869, 1.667, 15.148], [6.378, 1.291, 14.692], [9.23, 7.217, 6.213], [2.385, 5.083, 13.914], [7.332, 7.178, 14.815], [4.523, 5.003, 10.261], [9.243, 4.463, 9.406], [0.107, 1.075, 10.676], [4.172, 0.146, 9.255], [4.158, 4.53, 11.791], [8.478, 4.027, 12.039], [8.326, 6.362, 10.96], [2.185, 7.137, 10.058], [8.736, 7.541, 11.972], [7.96, 9.428, 8.493], [9.953, 10.188, 10.132], [7.398, 0.672, 10.441], [6.523, 4.466, 6.002], [3.907, 4.44, 5.864], [3.986, 0.092, 6.11], [8.312, 9.969, 10.01], [1.427, 7.761, 6.036], [8.323, 10.082, 7.067], [9.249, 10.015, 14.008], [2.874, 6.386, 14.799], [5.176, 6.732, 6.102], [1.083, 5.178, 8.688], [6.45, 5.825, 8.22], [5.37, 0.556, 8.249], [8.498, 2.395, 17.024], [9.593, 0.936, 16.101], [7.444, 4.3, 21.894], [0.8, 4.725, 13.817], [2.314, 6.754, 16.755], [1.95, 5.453, 20.007], [7.445, 8.081, 23.273], [0.449, 6.834, 21.691], [3.944, 4.306, 21.903], [5.695, 5.416, 22.177], [3.943, 8.084, 23.278], [7.284, 2.523, 15.422], [5.695, 0.172, 22.185], [0.444, 4.305, 21.903], [9.194, 1.535, 23.666], [7.244, 3.316, 18.37], [2.193, 1.54, 23.673], [3.944, 2.836, 23.297], [5.695, 1.537, 23.663], [0.347, 7.183, 19.619], [7.537, 6.798, 19.529], [2.102, 4.625, 17.079], [2.195, 9.232, 23.71], [2.194, 3.984, 23.716], [1.999, 7.699, 18.673], [0.771, 10.312, 18.002], [9.191, 3.98, 23.715], [0.447, 9.559, 21.893], [3.937, 1.587, 21.71], [6.465, 8.397, 18.712], [2.193, 6.79, 23.656], [5.69, 0.42, 20.024], [7.443, 1.582, 21.708], [9.923, 2.758, 18.885], [2.024, 2.537, 19.308], [5.798, 5.635, 19.948], [9.033, 5.4, 20.138], [5.717, 4.682, 17.966], [7.722, 0.492, 17.72], [3.932, 6.835, 21.692], [7.403, 10.083, 19.367], [0.446, 8.082, 23.278], [5.696, 9.228, 23.705], [2.194, 0.178, 22.191], [7.444, 9.555, 21.887], [0.45, 7.021, 15.867], [7.565, 5.919, 17.729], [3.943, 9.559, 21.893], [9.293, 5.929, 16.451], [0.444, 2.835, 23.298], [3.88, 1.434, 19.459], [9.196, 6.785, 23.645], [0.528, 1.031, 19.517], [9.194, 5.416, 22.177], [2.194, 5.422, 22.182], [2.204, 10.352, 16.693], [2.31, 0.222, 20.143], [5.698, 3.982, 23.716], [10.483, 5.911, 18.155], [9.751, 3.939, 16.388], [5.693, 6.788, 23.644], [0.446, 1.587, 21.71], [7.444, 2.833, 23.294], [4.285, 6.378, 17.798], [9.191, 0.303, 20.107], [9.193, 9.225, 23.703], [4.433, 3.142, 18.34], [1.068, 4.153, 18.689], [9.196, 0.172, 22.186], [7.802, 5.608, 14.959], [7.443, 6.829, 21.689], [3.803, 2.841, 16.247], [1.549, 1.017, 11.419], [5.178, 8.049, 17.084], [3.227, 3.17, 11.797], [9.079, 8.155, 19.479], [2.94, 3.753, 14.659], [2.019, 1.84, 16.301], [1.761, 7.333, 11.81], [0.967, 3.278, 15.343], [10.427, 8.35, 14.378], [7.656, 2.166, 11.581], [3.822, 0.536, 17.73], [7.211, 9.856, 13.008], [3.664, 6.611, 19.655], [10.174, 3.348, 12.758], [8.285, 3.453, 19.992], [7.746, 7.646, 13.314], [6.398, 4.23, 14.426], [4.166, 7.956, 14.21], [8.46, 7.892, 15.811], [8.303, 9.89, 16.067], [5.293, 4.316, 16.098], [6.775, 1.395, 13.138], [5.831, 7.457, 15.296], [6.718, 10.285, 15.126]]}, "structure_after_r2SCAN": {"cell_angstrom": [10.5, 10.5, 29.0], "elements": "O O Si Si Si Si O Si O O O Si O O O O O O O O Si Si Si Si O O O O O O O Si O O O O O O Si O Si O O O Si Si Si Si O O Si Si Si O O O Si O O O O O O Si Si Si O O O O O O Hf O O O Hf O Hf O O Hf Hf O Hf O O O O Hf O Hf Hf O O O O O O O O O O O O O O O O Hf O O Hf Hf O Hf O O O O Hf Hf Hf O Hf Hf Hf Hf O O O O O O Hf O O O O Hf Hf O O Hf O Mg O O O O Mg Mg Mg Mg O Mg Mg Mg Mg O Mg Mg O Mg O O O O", "tags": "010000111110011101010010010000100010011011011011111011111011000100110000112111222221222122211122112221212111111212222112121212211211222112112121111111111111111111111111", "positions_angstrom": [[1.488, 1.186, 7.083], [3.657, 1.525, 9.923], [5.208, 3.607, 6.428], [2.001, 6.512, 8.648], [0.108, 1.765, 7.778], [2.524, 10.424, 6.858], [9.577, 1.927, 11.614], [10.282, 0.689, 14.582], [2.946, 5.61, 12.377], [5.349, 9.114, 12.95], [1.028, 10.137, 14.919], [10.142, 4.735, 8.078], [2.964, 9.984, 8.376], [10.224, 7.647, 12.446], [4.468, 9.596, 10.462], [0.183, 2.119, 14.02], [0.076, 7.246, 5.284], [3.266, 8.643, 16.191], [6.92, 10.474, 6.296], [3.798, 0.686, 12.425], [5.449, 0.636, 6.63], [6.545, 5.991, 6.569], [3.016, 1.656, 11.397], [3.738, 6.014, 6.292], [5.057, 3.62, 8.044], [6.845, 4.1, 10.102], [7.717, 6.801, 5.813], [5.443, 2.107, 5.951], [2.614, 6.814, 5.46], [1.752, 9.341, 5.926], [5.327, 4.52, 12.78], [5.653, 4.68, 9.107], [9.348, 0.839, 7.269], [1.266, 7.563, 7.652], [8.05, 8.94, 11.234], [9.539, 5.99, 7.257], [3.376, 6.123, 7.877], [2.918, 8.65, 12.64], [8.23, 4.837, 10.62], [9.103, 8.836, 6.399], [4.114, 9.616, 12.061], [0.365, 1.945, 9.333], [10.342, 3.314, 7.298], [4.824, 1.741, 15.092], [6.329, 1.37, 14.617], [9.23, 7.217, 6.213], [2.352, 5.173, 13.843], [7.293, 7.261, 14.777], [4.516, 5.021, 10.236], [9.246, 4.495, 9.425], [0.068, 1.124, 10.678], [4.172, 0.146, 9.255], [4.119, 4.563, 11.749], [8.444, 4.128, 12.052], [8.276, 6.431, 10.917], [2.192, 7.14, 10.056], [8.676, 7.609, 11.929], [7.96, 9.428, 8.493], [9.916, 10.224, 10.17], [7.373, 0.734, 10.404], [6.523, 4.466, 6.002], [3.907, 4.44, 5.864], [3.986, 0.092, 6.11], [8.28, 10.022, 9.986], [1.427, 7.761, 6.036], [8.323, 10.082, 7.067], [9.226, 10.109, 13.956], [2.843, 6.457, 14.751], [5.176, 6.732, 6.102], [1.083, 5.178, 8.688], [6.45, 5.825, 8.22], [5.37, 0.556, 8.249], [8.464, 2.496, 16.918], [9.574, 1.034, 16.04], [7.424, 4.414, 21.808], [0.764, 4.838, 13.761], [2.273, 6.851, 16.676], [1.918, 5.555, 19.931], [7.424, 8.194, 23.187], [0.429, 6.948, 21.606], [3.924, 4.419, 21.818], [5.674, 5.53, 22.092], [3.922, 8.197, 23.193], [7.249, 2.604, 15.337], [5.674, 0.286, 22.1], [0.424, 4.418, 21.818], [9.174, 1.649, 23.58], [7.224, 3.417, 18.275], [2.173, 1.653, 23.587], [3.924, 2.949, 23.211], [5.674, 1.651, 23.578], [0.314, 7.28, 19.532], [7.497, 6.904, 19.43], [2.094, 4.726, 16.998], [2.174, 9.346, 23.624], [2.174, 4.098, 23.631], [1.968, 7.804, 18.612], [0.76, 10.407, 17.921], [9.17, 4.094, 23.629], [0.427, 9.672, 21.808], [3.916, 1.7, 21.624], [6.431, 8.496, 18.638], [2.172, 6.903, 23.571], [5.679, 0.516, 19.955], [7.422, 1.696, 21.622], [9.918, 2.866, 18.796], [2.018, 2.642, 19.234], [5.775, 5.738, 19.878], [9.032, 5.521, 20.054], [5.688, 4.784, 17.878], [7.705, 0.6, 17.658], [3.912, 6.948, 21.607], [7.4, 10.173, 19.284], [0.426, 8.196, 23.192], [5.676, 9.342, 23.619], [2.174, 0.292, 22.105], [7.424, 9.668, 21.801], [0.419, 7.149, 15.779], [7.554, 6.002, 17.662], [3.922, 9.673, 21.808], [9.285, 6.031, 16.358], [0.424, 2.949, 23.212], [3.871, 1.523, 19.36], [9.175, 6.899, 23.559], [0.514, 1.142, 19.416], [9.174, 5.529, 22.091], [2.174, 5.536, 22.096], [2.188, 10.466, 16.605], [2.283, 0.333, 20.073], [5.677, 4.095, 23.63], [10.482, 6.02, 18.057], [9.729, 4.038, 16.32], [5.672, 6.902, 23.558], [0.426, 1.701, 21.625], [7.424, 2.947, 23.208], [4.26, 6.479, 17.724], [9.182, 0.414, 20.03], [9.173, 9.339, 23.617], [4.42, 3.228, 18.249], [1.059, 4.248, 18.596], [9.175, 0.286, 22.101], [7.783, 5.694, 14.906], [7.422, 6.942, 21.604], [3.787, 2.97, 16.152], [1.503, 1.062, 11.438], [5.132, 8.175, 17.015], [3.172, 3.214, 11.761], [9.042, 8.265, 19.4], [2.903, 3.839, 14.578], [2.007, 1.96, 16.283], [1.693, 7.438, 11.757], [0.944, 3.382, 15.282], [10.445, 8.477, 14.27], [7.604, 2.267, 11.502], [3.81, 0.553, 17.694], [7.151, 9.942, 12.915], [3.628, 6.738, 19.565], [10.159, 3.448, 12.69], [8.294, 3.593, 19.86], [7.706, 7.72, 13.279], [6.421, 4.314, 14.328], [4.131, 8.008, 14.166], [8.404, 7.979, 15.781], [8.281, 9.981, 15.987], [5.287, 4.423, 16.013], [6.722, 1.467, 13.066], [5.79, 7.518, 15.256], [6.683, 10.377, 15.077]]}, "run_times": ["melt and quench of 2 cells with the learned potential PET-MAD, 64 runs (168 atoms): 2,048 to 5,435 s each on 4 vCPUs (AMD EPYC, Intel Xeon).", "r²SCAN relaxation, 128 runs (168 atoms): 111 to 1,016 s each on 16 vCPUs (AMD EPYC, Intel Xeon).", "HSE06 single point, 4 runs (168 atoms): 385 to 671 s each on 16 vCPUs (AMD EPYC, Intel Xeon)."]}